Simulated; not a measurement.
{"series": "the step X–H → bare X + H on a nearby anion (X is the site's own atom), at the dangling bonds in a stack of SiO₂ on Si(110)", "what_changes": "the site", "about": "These values are gathered from the members' own records, and the series may have further members that aren't given here. A pair of members is compared in the methods that have both. The methods disagree on it if two put it in opposite orders, each by more than any stated margin, and it's otherwise too close to tell if one is within that margin. Signs are counted likewise. A percentage is null where the mean size is within the margin. Agreement between methods doesn't show that they're right.", "quantities": [{"quantity": "the barrier from the start, in eV", "methods_and_checks": ["Plane-wave PAW DFT, with waves that fade out about a cutoff of 510 eV and end at 561, the one k-point (¼, ¼, ¼) and 0.01 eV of Gaussian smearing. A learned potential proposed each route, and r²SCAN and HSE06 each relaxed its ends and its elastic band, unless a member's note says otherwise. The other hybrids are single points on HSE06's path, and the other functionals on r²SCAN's. Each member has its own lowest route, so the partner atoms can differ, as well as what the series changes. A route has a start and an end. Each is this route's own local minimum, with the reactants or the products side by side, and their lowest form can lie well under it. Against 10 measured activation energies of H₂'s reaction with dangling bonds and of the H's loss, with zero-point terms, HSE06 was 0.35 eV off on average (16% of their size). That missed our marks, but beat predicting no change between like cases. The others' mean misses were: HISS 0.36 eV (17%), r²SCAN 0.39 eV (18%). At the Si and Ge of a channel, its barriers counted from H₂ in the gas were on average 0.33 eV too low (21%), and its energies to free an H atom 0.48 eV too high (18%). Some of the measured barriers count from H₂ dissolved in the oxide, which could move that first error by 0.1 eV (6%) either way. Those are all in Si, SiGe, SiC or SiO₂, and no other material's, passivant's or step's energy was checked."], "members": [{"member": "a dangling bond on O, backed by one Si, at H129, 5.7 Å into the amorphous SiO₂ from interface 1, Si(110) under SiO₂", "HSE06": 2.57, "HISS": 2.73, "r²SCAN": 2.54, "RPBE": 2.38}, {"member": "a dangling bond on Si, backed by two O and one Si, at H123, 1.4 Å into the amorphous SiO₂ from interface 1, Si(110) under SiO₂", "HSE06": 3.44, "HISS": 3.75, "r²SCAN": 3.41, "RPBE": 3.13}], "agreement": {"margin": 0.05, "all methods": {"on_each_member's_sign": {"agree": 2, "disagree": 0}, "on_each_pair's_order": {"agree": 1, "disagree": 0}}, "HISS against HSE06": {"on_each_member's_sign": {"agree": 2, "disagree": 0}, "on_each_pair's_order": {"agree": 1, "disagree": 0}, "mean_difference": 0.235, "mean_absolute_difference_as_percent_of_the_mean_size": 7.8, "mean_absolute_difference_in_changes_between_members_as_percent_of_their_mean_size": 17.2}, "r²SCAN against HSE06": {"on_each_member's_sign": {"agree": 2, "disagree": 0}, "on_each_pair's_order": {"agree": 1, "disagree": 0}, "mean_difference": -0.03, "mean_absolute_difference_as_percent_of_the_mean_size": 1.0, "mean_absolute_difference_in_changes_between_members_as_percent_of_their_mean_size": 0.0}, "RPBE against HSE06": {"on_each_member's_sign": {"agree": 2, "disagree": 0}, "on_each_pair's_order": {"agree": 1, "disagree": 0}, "mean_difference": -0.25, "mean_absolute_difference_as_percent_of_the_mean_size": 8.3, "mean_absolute_difference_in_changes_between_members_as_percent_of_their_mean_size": 13.8}}}, {"quantity": "the reverse barrier, in eV", "methods_and_checks": ["Plane-wave PAW DFT, with waves that fade out about a cutoff of 510 eV and end at 561, the one k-point (¼, ¼, ¼) and 0.01 eV of Gaussian smearing. A learned potential proposed each route, and r²SCAN and HSE06 each relaxed its ends and its elastic band, unless a member's note says otherwise. The other hybrids are single points on HSE06's path, and the other functionals on r²SCAN's. Each member has its own lowest route, so the partner atoms can differ, as well as what the series changes. A route has a start and an end. Each is this route's own local minimum, with the reactants or the products side by side, and their lowest form can lie well under it. Against 10 measured activation energies of H₂'s reaction with dangling bonds and of the H's loss, with zero-point terms, HSE06 was 0.35 eV off on average (16% of their size). That missed our marks, but beat predicting no change between like cases. The others' mean misses were: HISS 0.36 eV (17%), r²SCAN 0.39 eV (18%). At the Si and Ge of a channel, its barriers counted from H₂ in the gas were on average 0.33 eV too low (21%), and its energies to free an H atom 0.48 eV too high (18%). Some of the measured barriers count from H₂ dissolved in the oxide, which could move that first error by 0.1 eV (6%) either way. Those are all in Si, SiGe, SiC or SiO₂, and no other material's, passivant's or step's energy was checked."], "members": [{"member": "a dangling bond on O, backed by one Si, at H129, 5.7 Å into the amorphous SiO₂ from interface 1, Si(110) under SiO₂", "HSE06": 0.11, "HISS": 0.14, "r²SCAN": 0.12, "RPBE": 0.16}, {"member": "a dangling bond on Si, backed by two O and one Si, at H123, 1.4 Å into the amorphous SiO₂ from interface 1, Si(110) under SiO₂", "HSE06": 0.93, "HISS": 1.0, "r²SCAN": 0.82, "RPBE": 0.85}], "agreement": {"margin": 0.05, "all methods": {"on_each_member's_sign": {"agree": 2, "disagree": 0}, "on_each_pair's_order": {"agree": 1, "disagree": 0}}, "HISS against HSE06": {"on_each_member's_sign": {"agree": 2, "disagree": 0}, "on_each_pair's_order": {"agree": 1, "disagree": 0}, "mean_difference": 0.05, "mean_absolute_difference_as_percent_of_the_mean_size": 9.6, "mean_absolute_difference_in_changes_between_members_as_percent_of_their_mean_size": 4.9}, "r²SCAN against HSE06": {"on_each_member's_sign": {"agree": 2, "disagree": 0}, "on_each_pair's_order": {"agree": 1, "disagree": 0}, "mean_difference": -0.05, "mean_absolute_difference_as_percent_of_the_mean_size": 11.5, "mean_absolute_difference_in_changes_between_members_as_percent_of_their_mean_size": 14.6}, "RPBE against HSE06": {"on_each_member's_sign": {"agree": 2, "disagree": 0}, "on_each_pair's_order": {"agree": 1, "disagree": 0}, "mean_difference": -0.015, "mean_absolute_difference_as_percent_of_the_mean_size": 12.5, "mean_absolute_difference_in_changes_between_members_as_percent_of_their_mean_size": 15.9}}}, {"quantity": "the reaction energy, in eV", "methods_and_checks": ["Plane-wave PAW DFT, with waves that fade out about a cutoff of 510 eV and end at 561, the one k-point (¼, ¼, ¼) and 0.01 eV of Gaussian smearing. A learned potential proposed each route, and r²SCAN and HSE06 each relaxed its ends and its elastic band, unless a member's note says otherwise. The other hybrids are single points on HSE06's path, and the other functionals on r²SCAN's. Each member has its own lowest route, so the partner atoms can differ, as well as what the series changes. A route has a start and an end. Each is this route's own local minimum, with the reactants or the products side by side, and their lowest form can lie well under it. Against 10 measured activation energies of H₂'s reaction with dangling bonds and of the H's loss, with zero-point terms, HSE06 was 0.35 eV off on average (16% of their size). That missed our marks, but beat predicting no change between like cases. The others' mean misses were: HISS 0.36 eV (17%), r²SCAN 0.39 eV (18%). At the Si and Ge of a channel, its barriers counted from H₂ in the gas were on average 0.33 eV too low (21%), and its energies to free an H atom 0.48 eV too high (18%). Some of the measured barriers count from H₂ dissolved in the oxide, which could move that first error by 0.1 eV (6%) either way. Those are all in Si, SiGe, SiC or SiO₂, and no other material's, passivant's or step's energy was checked."], "members": [{"member": "a dangling bond on O, backed by one Si, at H129, 5.7 Å into the amorphous SiO₂ from interface 1, Si(110) under SiO₂", "HSE06": 2.46, "HISS": 2.59, "r²SCAN": 2.41, "RPBE": 2.22}, {"member": "a dangling bond on Si, backed by two O and one Si, at H123, 1.4 Å into the amorphous SiO₂ from interface 1, Si(110) under SiO₂", "HSE06": 2.51, "HISS": 2.74, "r²SCAN": 2.58, "RPBE": 2.27}], "agreement": {"margin": 0.05, "all methods": {"on_each_member's_sign": {"agree": 2, "disagree": 0}, "on_each_pair's_order": {"agree": 0, "disagree": 0, "too_close_to_tell": 1}}, "HISS against HSE06": {"on_each_member's_sign": {"agree": 2, "disagree": 0}, "on_each_pair's_order": {"agree": 0, "disagree": 0, "too_close_to_tell": 1}, "mean_difference": 0.18, "mean_absolute_difference_as_percent_of_the_mean_size": 7.2, "mean_absolute_difference_in_changes_between_members_as_percent_of_their_mean_size": null}, "r²SCAN against HSE06": {"on_each_member's_sign": {"agree": 2, "disagree": 0}, "on_each_pair's_order": {"agree": 0, "disagree": 0, "too_close_to_tell": 1}, "mean_difference": 0.01, "mean_absolute_difference_as_percent_of_the_mean_size": 2.4, "mean_absolute_difference_in_changes_between_members_as_percent_of_their_mean_size": null}, "RPBE against HSE06": {"on_each_member's_sign": {"agree": 2, "disagree": 0}, "on_each_pair's_order": {"agree": 0, "disagree": 0, "too_close_to_tell": 1}, "mean_difference": -0.24, "mean_absolute_difference_as_percent_of_the_mean_size": 9.7, "mean_absolute_difference_in_changes_between_members_as_percent_of_their_mean_size": null}}}, {"quantity": "the top's height over the separated reactants, with the site neutral, any molecule in the gas and any carrier at the band edge of Si, in eV", "methods_and_checks": ["Plane-wave PAW DFT, with waves that fade out about a cutoff of 510 eV and end at 561, the one k-point (¼, ¼, ¼) and 0.01 eV of Gaussian smearing. A learned potential proposed each route, and r²SCAN and HSE06 each relaxed its ends and its elastic band, unless a member's note says otherwise. The other hybrids are single points on HSE06's path, and the other functionals on r²SCAN's. Each member has its own lowest route, so the partner atoms can differ, as well as what the series changes. A route has a start and an end. Each is this route's own local minimum, with the reactants or the products side by side, and their lowest form can lie well under it. Against 10 measured activation energies of H₂'s reaction with dangling bonds and of the H's loss, with zero-point terms, HSE06 was 0.35 eV off on average (16% of their size). That missed our marks, but beat predicting no change between like cases. The others' mean misses were: HISS 0.36 eV (17%), r²SCAN 0.39 eV (18%). At the Si and Ge of a channel, its barriers counted from H₂ in the gas were on average 0.33 eV too low (21%), and its energies to free an H atom 0.48 eV too high (18%). Some of the measured barriers count from H₂ dissolved in the oxide, which could move that first error by 0.1 eV (6%) either way. Those are all in Si, SiGe, SiC or SiO₂, and no other material's, passivant's or step's energy was checked."], "members": [{"member": "a dangling bond on O, backed by one Si, at H129, 5.7 Å into the amorphous SiO₂ from interface 1, Si(110) under SiO₂", "HSE06": 2.57, "HISS": 2.73, "r²SCAN": 2.54, "RPBE": 2.38}, {"member": "a dangling bond on Si, backed by two O and one Si, at H123, 1.4 Å into the amorphous SiO₂ from interface 1, Si(110) under SiO₂", "HSE06": 3.44, "HISS": 3.75, "r²SCAN": 3.41, "RPBE": 3.13}], "agreement": {"margin": 0.05, "all methods": {"on_each_member's_sign": {"agree": 2, "disagree": 0}, "on_each_pair's_order": {"agree": 1, "disagree": 0}}, "HISS against HSE06": {"on_each_member's_sign": {"agree": 2, "disagree": 0}, "on_each_pair's_order": {"agree": 1, "disagree": 0}, "mean_difference": 0.235, "mean_absolute_difference_as_percent_of_the_mean_size": 7.8, "mean_absolute_difference_in_changes_between_members_as_percent_of_their_mean_size": 17.2}, "r²SCAN against HSE06": {"on_each_member's_sign": {"agree": 2, "disagree": 0}, "on_each_pair's_order": {"agree": 1, "disagree": 0}, "mean_difference": -0.03, "mean_absolute_difference_as_percent_of_the_mean_size": 1.0, "mean_absolute_difference_in_changes_between_members_as_percent_of_their_mean_size": 0.0}, "RPBE against HSE06": {"on_each_member's_sign": {"agree": 2, "disagree": 0}, "on_each_pair's_order": {"agree": 1, "disagree": 0}, "mean_difference": -0.25, "mean_absolute_difference_as_percent_of_the_mean_size": 8.3, "mean_absolute_difference_in_changes_between_members_as_percent_of_their_mean_size": 13.8}}}]}